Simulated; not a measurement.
{"formula": "C9H6Cd2Cl3N7", "space_group": "P2_1", "property": "electric field gradients and quadrupole couplings", "method": {"name": "r²SCAN+rVV10", "program": "dft", "known_error": "In our tests on 74 crystals, 83 quadrupole couplings of various elements lay typically 10% from the measured ones, and within 25% four times in five, though small ones can be far off."}, "notes": ["The gradients are for atoms at rest. Vzz is the tensor's principal value of largest size. A coupling is the size of eQVzz/h, for the isotope's tabulated quadrupole moment Q (Stone, IAEA, INDC(NDS)-0833, 2021). A site's number counts its element's sites in the structure's order.", "Our tests had no ²H, and no ¹⁴N in a molecule. Where water or a CH₃, NH₃ or NH₄ group turns, a measured coupling is an average, and can be far smaller.", "The remaining notes are on the crystal's structure and ground state.", "The gap in r²SCAN+rVV10 is typically 20 to 30% too narrow, by our tests."], "caution": "Some of these results are doubtful; see the notes after them.", "values": {"sites": {"Cd1": {"Vzz_1e21_V_per_m2": -4.71, "asymmetry": 0.95}, "Cd2": {"Vzz_1e21_V_per_m2": -3.1, "asymmetry": 0.53}, "C1": {"Vzz_1e21_V_per_m2": -2.67, "asymmetry": 0.56}, "C2": {"Vzz_1e21_V_per_m2": 2.6, "asymmetry": 0.33}, "C3": {"Vzz_1e21_V_per_m2": 3.38, "asymmetry": 0.15}, "C4": {"Vzz_1e21_V_per_m2": -3.22, "asymmetry": 0.33}, "C5": {"Vzz_1e21_V_per_m2": -2.29, "asymmetry": 0.21}, "C6": {"Vzz_1e21_V_per_m2": 1.95, "asymmetry": 0.87}, "C7": {"Vzz_1e21_V_per_m2": -1.86, "asymmetry": 0.77}, "C8": {"Vzz_1e21_V_per_m2": 2.13, "asymmetry": 0.34}, "C9": {"Vzz_1e21_V_per_m2": 3.04, "asymmetry": 0.06}, "N1": {"Vzz_1e21_V_per_m2": -9.18, "asymmetry": 0.87, "isotope": "14N", "quadrupole_coupling_size_MHz": 4.53, "highest_NQR_line_MHz": 4.39}, "N2": {"Vzz_1e21_V_per_m2": -5.69, "asymmetry": 0.32, "isotope": "14N", "quadrupole_coupling_size_MHz": 2.81, "highest_NQR_line_MHz": 2.33}, "N3": {"Vzz_1e21_V_per_m2": -5.71, "asymmetry": 0.58, "isotope": "14N", "quadrupole_coupling_size_MHz": 2.82, "highest_NQR_line_MHz": 2.52}, "N4": {"Vzz_1e21_V_per_m2": -6.72, "asymmetry": 0.8, "isotope": "14N", "quadrupole_coupling_size_MHz": 3.32, "highest_NQR_line_MHz": 3.15}, "N5": {"Vzz_1e21_V_per_m2": -7.13, "asymmetry": 0.83, "isotope": "14N", "quadrupole_coupling_size_MHz": 3.52, "highest_NQR_line_MHz": 3.38}, "N6": {"Vzz_1e21_V_per_m2": -6.73, "asymmetry": 0.83, "isotope": "14N", "quadrupole_coupling_size_MHz": 3.33, "highest_NQR_line_MHz": 3.18}, "N7": {"Vzz_1e21_V_per_m2": -7.56, "asymmetry": 0.71, "isotope": "14N", "quadrupole_coupling_size_MHz": 3.74, "highest_NQR_line_MHz": 3.47}, "H1": {"Vzz_1e21_V_per_m2": 2.93, "asymmetry": 0.06, "isotope": "2H", "quadrupole_coupling_size_MHz": 0.202, "highest_NQR_line_MHz": 0.155}, "H2": {"Vzz_1e21_V_per_m2": 2.73, "asymmetry": 0.09, "isotope": "2H", "quadrupole_coupling_size_MHz": 0.189, "highest_NQR_line_MHz": 0.146}, "H3": {"Vzz_1e21_V_per_m2": 2.81, "asymmetry": 0.07, "isotope": "2H", "quadrupole_coupling_size_MHz": 0.194, "highest_NQR_line_MHz": 0.149}, "H4": {"Vzz_1e21_V_per_m2": 2.87, "asymmetry": 0.07, "isotope": "2H", "quadrupole_coupling_size_MHz": 0.198, "highest_NQR_line_MHz": 0.152}, "H5": {"Vzz_1e21_V_per_m2": 2.87, "asymmetry": 0.09, "isotope": "2H", "quadrupole_coupling_size_MHz": 0.198, "highest_NQR_line_MHz": 0.153}, "H6": {"Vzz_1e21_V_per_m2": 2.91, "asymmetry": 0.09, "isotope": "2H", "quadrupole_coupling_size_MHz": 0.201, "highest_NQR_line_MHz": 0.156}, "Cl1": {"Vzz_1e21_V_per_m2": -4.74, "asymmetry": 0.75, "Vzz_axis": "at 81° to its shortest bond (to Cd)", "isotope": "35Cl", "quadrupole_coupling_size_MHz": 9.37, "highest_NQR_line_MHz": 5.1}, "Cl2": {"Vzz_1e21_V_per_m2": -8.49, "asymmetry": 0.45, "Vzz_axis": "at 88° to its shortest bond (to Cd)", "isotope": "35Cl", "quadrupole_coupling_size_MHz": 16.8, "highest_NQR_line_MHz": 8.67}, "Cl3": {"Vzz_1e21_V_per_m2": -8.04, "asymmetry": 0.64, "Vzz_axis": "at 55° to the line to its nearest atom, an H", "isotope": "35Cl", "quadrupole_coupling_size_MHz": 15.9, "highest_NQR_line_MHz": 8.46}}}, "structure": {"cell": {"a": 6.85, "b": 7.295, "c": 14.095, "beta": 92.19}, "sites": [["Cd", "2a", 0.1587, 0, 0.0759], ["Cd", "2a", 0.306, 0.2577, 0.8439], ["C", "2a", 0.0241, 0.2612, 0.6459], ["C", "2a", 0.128, 0.328, 0.3662], ["C", "2a", 0.1826, 0.3536, 0.2737], ["C", "2a", 0.2709, 0.3044, 0.4379], ["C", "2a", 0.3202, 0.2393, 0.6107], ["C", "2a", 0.3794, 0.3537, 0.2521], ["C", "2a", 0.4345, 0.365, 0.1536], ["C", "2a", 0.4689, 0.3062, 0.4177], ["C", "2a", 0.4782, 0.83, 0.6754], ["N", "2a", 0.0198, 0.2929, 0.5541], ["N", "2a", 0.2058, 0.2264, 0.6839], ["N", "2a", 0.2115, 0.2785, 0.532], ["N", "2a", 0.3443, 0.2734, 0.0825], ["N", "2a", 0.4138, 0.9217, 0.9718], ["N", "2a", 0.4149, 0.9593, 0.8792], ["N", "2a", 0.4426, 0.3121, 0.0054], ["H", "2a", -0.0239, 0.326, 0.384], ["H", "2a", 0.105, 0.7654, 0.3125], ["H", "2a", 0.0722, 0.3736, 0.2177], ["H", "2a", 0.3259, 0.8252, 0.6932], ["H", "2a", 0.4182, 0.7883, 0.527], ["H", "2a", 0.4765, 0.2231, 0.6135], ["Cl", "2a", 0.0185, 0.6484, 0.0765], ["Cl", "2a", 0.1496, 0.5797, 0.837], ["Cl", "2a", 0.3708, 0.881, 0.2195]], "relaxed_in": "r²SCAN+rVV10", "starting_structure": "a measured one from the Crystallography Open Database"}, "ground_state": {"method": "r²SCAN+rVV10", "program": "dft", "energy_above_hull_meV_per_atom": 222, "magnetic_order": "none"}, "notes_on_the_results": {"notes": ["By Löwdin's projections, Cl1's p orbital along the axis of Vzz holds 1.94 electrons, and the two across it 1.88 each on average; Cl2's p orbital along the axis of Vzz holds 1.98 electrons, and the two across it 1.86 each on average; Cl3's p orbital along the axis of Vzz holds 1.97 electrons, and the two across it 1.87 each on average. These counts move charge from anions to cations, so they compare only between sites with like neighbours, and to about 0.03 electron. In our tests an imbalance of under 0.2 electron followed the gradient poorly.", "Where the asymmetry is near 1, Vzz's sign and axis say little."]}, "run_times": {"this_property": ["r²SCAN+rVV10 single point with electric field gradients (54 atoms, 75 k-points): 51 s on 16 vCPUs (AMD EPYC).", "r²SCAN+rVV10 single point (54 atoms, 75 k-points): 67 s on 16 vCPUs (AMD EPYC).", "Together these used 31 vCPU-minutes."]}}